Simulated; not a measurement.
{"material": "Li2PdAl", "structure_type": "space group F-43m", "space_group": "F-43m (216)", "method": "Plane-wave PAW DFT, on a perfect, fully ordered crystal. r²SCAN, PBEsol and RPBE each relaxed it at 0 K within its space group, and searched its primitive cell for a lower electronic or magnetic state. Each keeps its own lattice. The main method is r²SCAN, whose lattice and moments any further method takes, with no such search. Spin–orbit coupling is left out unless it's named. The linearised Boltzmann equation was solved with harmonic phonons and their couplings from density-functional perturbation theory. It leaves out thermal expansion, anharmonicity, defects, and scattering by other electrons or by spins. A mean resistivity is that of the mean conductivity. A mean free path is the Fermi surface's ρλ over the resistivity, unless it's weighted by the current.", "lab_check": "This method missed its lab check. At room temperature the main method differed from the measured phonon-limited resistivities of 10 compounds by a factor of 1.6 on average (7 too low). Studies of one compound can differ by 70%. It differed from 16 less certain values, most of which include defects' resistance, by a factor of 1.9 on average (15 too low).", "conventional_cell_by_method": {"r²SCAN": {"a_A": 6.0675}, "PBEsol": {"a_A": 6.0355}, "RPBE": {"a_A": 6.1697}}, "primitive_cell_in_r²SCAN": {"vectors_A": [[0.0, 3.0337, 3.0337], [3.0337, 0.0, 3.0337], [3.0337, 3.0337, 0.0]], "fractional_sites": [["Li", 0.0, 0.0, 0.0], ["Li", 0.25, 0.25, 0.25], ["Pd", 0.5, 0.5, 0.5], ["Al", 0.75, 0.75, 0.75]]}, "by_method": {"r²SCAN": {"resistivity_uohm_cm": {"295 K": 7.47, "373 K": 9.76, "673 K": 18.3}, "at_295_K": {"mean_free_path_nm": 11.0, "current_weighted_mean_free_path_nm": 11.7}, "on_the_0_K_Fermi_surface": {"electron_phonon_coupling": 0.384, "transport_coupling": 0.404, "log_mean_phonon_meV": 18.1, "squared_plasma_energy_eV2": 58.0}}, "PBEsol": {"resistivity_uohm_cm": {"295 K": 7.21, "373 K": 9.43, "673 K": 17.7}, "at_295_K": {"mean_free_path_nm": 11.3, "current_weighted_mean_free_path_nm": 12.0}, "on_the_0_K_Fermi_surface": {"electron_phonon_coupling": 0.356, "transport_coupling": 0.374, "log_mean_phonon_meV": 18.2, "squared_plasma_energy_eV2": 55.5}}, "RPBE": {"resistivity_uohm_cm": {"295 K": 7.97, "373 K": 10.4, "673 K": 19.4}, "at_295_K": {"mean_free_path_nm": 10.7, "current_weighted_mean_free_path_nm": 11.3}, "on_the_0_K_Fermi_surface": {"electron_phonon_coupling": 0.369, "transport_coupling": 0.383, "log_mean_phonon_meV": 17.1, "squared_plasma_energy_eV2": 52.0}}, "r²SCAN with spin–orbit coupling": {"resistivity_uohm_cm": {"295 K": 7.55, "373 K": 9.87, "673 K": 18.6}, "at_295_K": {"mean_free_path_nm": 11.0, "current_weighted_mean_free_path_nm": 11.6}, "on_the_0_K_Fermi_surface": {"electron_phonon_coupling": 0.384, "transport_coupling": 0.404, "log_mean_phonon_meV": 18.1, "squared_plasma_energy_eV2": 57.4}}}, "mean_resistivity_at_295_K": {"range_across_methods_as_percent_of_their_mean": 10.0, "over_copper's_in_the_same_functional": {"r²SCAN": 4.51, "PBEsol": 4.44, "RPBE": 4.27, "r²SCAN with spin–orbit coupling": 4.55}}, "convergence_in_r²SCAN_at_295_K": {"meshes": {"electrons": [16, 16, 16], "phonons": [4, 4, 4], "scattering": [16, 16, 16]}, "compared_with": "only a scattering mesh of half the divisions", "largest_change_of_the_resistivity_along_an_axis_percent": -0.5}, "run_times": ["r²SCAN relaxation of the crystal, with a search for lower electronic states, in the DFT code (4 atoms): 15 s on 32 vCPUs (AMD EPYC).", "PBEsol relaxation of the crystal, with a search for lower electronic states, in the DFT code (4 atoms): 12 s on 32 vCPUs (AMD EPYC).", "RPBE relaxation of the crystal, with a search for lower electronic states, in the DFT code (4 atoms): 27 s on 32 vCPUs (AMD EPYC).", "r²SCAN phonons and phonon-limited resistivity, in the DFT code, 2 runs (4 atoms): 39 to 42 s each on one H100.", "PBEsol phonons and phonon-limited resistivity, in the DFT code, 2 runs (4 atoms): 33 to 39 s each on one H100.", "RPBE phonons and phonon-limited resistivity, in the DFT code, 2 runs (4 atoms): 38 to 39 s each on one H100.", "r²SCAN with spin–orbit coupling phonons and phonon-limited resistivity, in the DFT code, 2 runs (4 atoms): 63 to 77 s each on one H100."]}